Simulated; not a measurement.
{"material": "amorphous In₉₀Ge₁₀ oxide", "family": "amorphous oxide semiconductors", "design": {"base": "In", "second": "Ge", "second_percent": 10, "third": null, "third_percent": 0, "fourth": null, "fourth_percent": 0}, "nominal_atomic_percent": {"Ge": 3.92, "In": 35.29, "O": 60.78}, "method": "One cell of this glass, which learned potentials quenched from the melt and DFT then relaxed. One cell's values scatter about the glass's. Springs kept the hot anions from pairing. So fast a quench leaves more disorder than a real glass has, and the composition may really crystallise or unmix. VASP then calculated the cells in r²SCAN+rVV10 at one k-point, without spin. A cell counts as relaxed if no force is over 0.15 eV/Å. A learned potential proposes how the ions follow a strain or a field, and directions in which it slides are pinned. That can leave one cell's modulus a fifth too high. The moduli are Voigt's averages, an upper bound. Neighbours are counted within 1.32 times the cation's usual distance to its three nearest anions, and their means are over the cations. The mean bond length averages each kind of bond's median. The formation energy is from the elements' crystals and molecules, whose runs had their own cutoff and k-meshes, with no correction. The electrons' responses are plain r²SCAN's. ε∞ is from our DFT code, by perturbation theory on a 3×3×3 mesh, with the cells as VASP had relaxed them. The ions' part of κ is VASP's, with Born charges from a finite field at one k-point. The spectrum is VASP's, of independent electrons on a 3×3×3 mesh, with the empty bands raised by HSE06's shift. Tauc's line is fitted where α is 30,000 to 200,000 per cm, and no gap is given where it ends well below the cells' lowest transitions. The index is at 633 nm, from our DFT code's ε∞, with that spectrum's dispersion.", "check_against_measurements": {"summary": "Against measurements on dense films and bulk glasses of oxides and oxynitrides, this method's mean error, and its root-mean-square error in a change, were: density 1% low and 5% (45 cases); Young's modulus 18% low and 21% (29 cases); index 1% high and 3% (34 cases); dielectric constant κ 3% low and 37% (76 cases); Tauc gap 13% low and 23% (31 cases, and 1 with no value). Over amorphous materials of all sorts, they were 1% high and 2% for 50 bond lengths, and 1% high and 13% for 53 coordination numbers. No formation energy or thermal conductivity was compared. Those cases had ε∞ from VASP's finite field at one k-point, so the index and κ with our DFT code's ε∞ haven't been compared with measurements.", "properties": {"density": {"bar": "met", "least_change_taken_as_resolved": "12%"}, "Young's modulus": {"bar": "missed, with an error in a change of 21% (23% among films), against a bar of 11% and 64% for predicting no change", "least_change_taken_as_resolved": "26%"}, "refractive index": {"bar": "missed, with an error in a change of 4.1% among films, against a bar of 3.5% and 19% for predicting no change", "least_change_taken_as_resolved": "7%"}, "dielectric constant κ": {"bar": "missed, with an error in a change of 37% (45% among films), against a bar of 15% and 90% for predicting no change", "least_change_taken_as_resolved": "57%"}, "mean bond length": {"bar": "missed, with an error in a change of 2.7% among films, against a bar of 2% and 22% for predicting no change", "least_change_taken_as_resolved": "4%"}, "mean coordination number": {"bar": "missed, with an error in a change of 13% (15% among films), against a bar of 10% and 69% for predicting no change", "least_change_taken_as_resolved": "17%"}}}, "atoms_in_the_cell": {"Ge": 4, "In": 36, "O": 62}, "density_g_per_cm3": 6.622, "youngs_modulus_gpa": 109.76, "mean_coordination": 5.45, "mean_bond_length_angstrom": 2.121, "formation_energy_ev_per_atom": -1.775, "static_dielectric_constant": 15.699, "refractive_index": 2.162, "bulk_modulus_gpa": 115.906, "shear_modulus_gpa": 40.889, "electronic_dielectric_constant": 4.383, "hse06_gap_between_levels_at_gamma_ev": 2.284, "failures": [], "structure_from_the_learned_potential": {"cubic_cell_side_angstrom": 11.105, "positions_angstrom": {"Ge": [[9.374, 5.833, 8.725], [3.285, 8.122, 11.102], [0.829, 6.461, 2.421], [4.399, 5.645, 7.989]], "In": [[10.613, 0.481, 6.699], [4.986, 10.78, 9.322], [8.78, 0.186, 9.473], [10.913, 8.632, 10.685], [2.457, 7.567, 4.841], [5.421, 7.977, 6.268], [6.386, 7.521, 10.079], [6.557, 2.86, 9.278], [2.715, 10.666, 1.393], [10.23, 5.981, 5.425], [7.02, 4.931, 3.391], [3.074, 10.759, 6.686], [5.034, 10.617, 3.914], [1.645, 3.04, 1.134], [1.352, 0.046, 9.805], [10.344, 3.619, 3.64], [7.087, 11.011, 6.719], [3.115, 2.592, 9.209], [7.531, 9.825, 1.057], [9.143, 8.349, 7.073], [1.686, 4.276, 6.627], [4.742, 4.77, 0.302], [5.336, 7.644, 2.532], [4.81, 2.832, 5.91], [8.907, 6.225, 0.728], [8.42, 3.441, 6.423], [3.753, 4.443, 3.424], [1.975, 1.498, 4.396], [1.444, 5.43, 10.152], [8.66, 0.558, 3.991], [5.376, 1.801, 1.104], [1.429, 7.747, 7.952], [10.467, 3.025, 9.534], [8.549, 2.627, 1.0], [0.083, 9.857, 2.985], [8.052, 8.464, 4.043]], "O": [[9.179, 4.094, 8.232], [10.741, 1.005, 8.867], [1.2, 3.624, 8.638], [4.306, 6.133, 6.224], [1.452, 1.009, 6.349], [7.295, 8.92, 6.046], [6.727, 6.888, 4.062], [8.821, 1.446, 6.134], [3.515, 8.515, 1.694], [4.91, 1.715, 10.085], [4.496, 6.887, 10.853], [1.723, 7.518, 10.538], [5.036, 10.043, 7.241], [10.583, 7.326, 1.23], [5.584, 3.667, 4.19], [1.973, 10.811, 3.343], [6.431, 9.398, 2.858], [5.464, 7.187, 8.226], [5.174, 5.589, 2.212], [7.3, 0.844, 1.187], [4.009, 0.888, 5.216], [2.257, 1.31, 0.042], [2.861, 3.387, 5.05], [8.455, 4.617, 1.872], [4.5, 0.264, 2.083], [8.595, 4.591, 4.75], [0.745, 10.103, 0.819], [8.099, 6.337, 9.857], [8.981, 2.26, 3.003], [3.053, 0.591, 8.549], [6.434, 3.474, 0.353], [2.729, 6.146, 8.523], [3.703, 3.816, 7.515], [9.094, 10.309, 7.562], [2.259, 8.887, 6.434], [9.816, 8.02, 5.113], [10.432, 5.255, 10.131], [6.211, 9.542, 10.459], [3.787, 3.153, 1.793], [2.406, 5.997, 3.499], [7.222, 7.543, 1.031], [8.474, 2.227, 10.019], [6.873, 0.59, 8.636], [6.494, 2.992, 7.144], [2.911, 4.058, 10.651], [10.447, 7.37, 8.634], [10.714, 2.792, 0.472], [10.887, 3.886, 5.742], [6.74, 0.386, 4.748], [1.098, 6.354, 6.266], [8.756, 6.295, 7.074], [0.988, 2.686, 3.055], [1.377, 5.291, 1.207], [3.33, 9.76, 10.423], [4.363, 8.603, 4.49], [0.678, 9.489, 8.877], [10.527, 11.013, 4.649], [9.042, 9.843, 2.734], [10.689, 5.653, 3.375], [5.365, 4.764, 9.278], [1.047, 8.041, 3.264], [9.098, 9.696, 10.701]]}}, "structure_relaxed_by_dft": {"cubic_cell_side_angstrom": 11.074, "positions_angstrom": {"Ge": [[9.334, 5.805, 8.7], [3.276, 8.099, 0.001], [0.831, 6.455, 2.407], [4.398, 5.617, 7.948]], "In": [[10.577, 0.496, 6.678], [4.981, 10.762, 9.291], [8.751, 0.173, 9.452], [10.883, 8.608, 10.65], [2.455, 7.543, 4.82], [5.425, 7.948, 6.227], [6.37, 7.508, 10.043], [6.567, 2.858, 9.236], [2.707, 10.647, 1.382], [10.202, 5.97, 5.42], [7.0, 4.908, 3.374], [3.064, 10.731, 6.664], [5.008, 10.589, 3.892], [1.64, 3.031, 1.139], [1.347, 0.054, 9.765], [10.291, 3.62, 3.613], [7.056, 11.014, 6.684], [3.119, 2.588, 9.197], [7.508, 9.794, 1.066], [9.097, 8.33, 7.06], [1.662, 4.228, 6.604], [4.755, 4.755, 0.3], [5.314, 7.62, 2.538], [4.789, 2.808, 5.883], [8.888, 6.211, 0.737], [8.388, 3.432, 6.384], [3.748, 4.429, 3.418], [1.943, 1.493, 4.386], [1.442, 5.41, 10.123], [8.617, 0.545, 3.964], [5.376, 1.8, 1.112], [1.43, 7.72, 7.922], [10.422, 3.013, 9.518], [8.525, 2.611, 1.012], [0.09, 9.844, 2.981], [8.041, 8.426, 4.022]], "O": [[9.087, 4.063, 8.227], [10.707, 1.005, 8.84], [1.189, 3.619, 8.629], [4.304, 6.097, 6.176], [1.446, 1.03, 6.35], [7.278, 8.926, 6.003], [6.705, 6.861, 4.076], [8.775, 1.432, 6.122], [3.498, 8.499, 1.7], [4.92, 1.73, 10.067], [4.498, 6.866, 10.842], [1.706, 7.493, 10.528], [5.027, 10.016, 7.207], [10.564, 7.312, 1.236], [5.579, 3.632, 4.172], [1.991, 10.78, 3.338], [6.42, 9.371, 2.863], [5.464, 7.164, 8.184], [5.17, 5.566, 2.211], [7.294, 0.83, 1.211], [3.984, 0.886, 5.191], [2.262, 1.319, 0.032], [2.839, 3.379, 5.027], [8.473, 4.603, 1.885], [4.511, 0.236, 2.041], [8.559, 4.611, 4.739], [0.728, 10.097, 0.813], [8.07, 6.325, 9.838], [8.887, 2.28, 3.03], [3.06, 0.596, 8.519], [6.45, 3.476, 0.385], [2.746, 6.149, 8.517], [3.693, 3.799, 7.496], [9.069, 10.284, 7.546], [2.255, 8.863, 6.411], [9.803, 8.017, 5.111], [10.394, 5.227, 10.112], [6.203, 9.527, 10.428], [3.769, 3.113, 1.812], [2.422, 5.995, 3.454], [7.199, 7.52, 1.045], [8.452, 2.206, 10.009], [6.853, 0.596, 8.611], [6.468, 2.958, 7.106], [2.927, 4.058, 10.631], [10.424, 7.336, 8.607], [10.68, 2.75, 0.49], [10.829, 3.842, 5.742], [6.693, 0.429, 4.716], [1.103, 6.316, 6.252], [8.705, 6.277, 7.05], [0.95, 2.661, 3.044], [1.348, 5.253, 1.2], [3.325, 9.728, 10.373], [4.348, 8.576, 4.465], [0.68, 9.466, 8.832], [10.524, 11.042, 4.614], [9.03, 9.815, 2.723], [10.675, 5.646, 3.383], [5.378, 4.746, 9.248], [1.041, 8.034, 3.268], [9.058, 9.636, 10.664]]}}, "run_times": ["r²SCAN response to a field in our DFT code, 4 runs (102 atoms): 27 to 28 s each on one H100."]}